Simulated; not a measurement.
{"formula": "KIO4", "space_group": "I4_1/a", "property": "the electronic and static permittivities, Born charges and optical vibrations at Γ", "method": {"name": "the dielectric response, starting from the crystal as relaxed in r²SCAN+D4", "program": "our DFT code", "run_in": "r²SCAN+D4", "as_run": ["Our DFT code calculated the response to a field by perturbation theory in r²SCAN, and the vibrations at Γ from displacements in r²SCAN+D4, for the relaxed crystal."], "by_quantity": ["birefringence: r²SCAN, of the electrons alone, at long wavelengths; in size", "electronic permittivity: r²SCAN", "refractive index: r²SCAN, of the electrons alone, at long wavelengths"], "in_general": "Perturbation theory gives the electronic permittivity and, except in most magnets, the Born charges. Where it can't take the ground state's functional, another stands in. Harmonic vibrations give the ions' part. Against measurements, r²SCAN's electronic permittivity was typically 5% off (HSE06's 2%), at worst 31% high or 66% low, and the top frequency 3%. Across 120 crystals, r²SCAN's static permittivity was typically 4% off below 20, and 21% above. Our DFT code gives the electrons' response and force constants. A repeat uses VASP. Our own scripts take slopes where runs give only forces or Berry phases, impose symmetry and sum rules, find the modes, and apply Gonze and Lee's formulas."}, "notes": ["Our DFT code calculated the response to a field by perturbation theory in r²SCAN, and the vibrations at Γ from displacements in r²SCAN+D4, for the relaxed crystal."], "values": {"electronic_permittivity": "2.68 (in r²SCAN)", "static_permittivity": 5.7, "refractive_index": "1.638 (in r²SCAN)", "birefringence": "0.033 (in r²SCAN)", "lowest_optical_vibration_at_Γ_in_cm⁻¹": 73, "highest_vibration_at_Γ_without_the_longitudinal_shift_in_cm⁻¹": 861, "highest_vibration_at_Γ_with_the_longitudinal_shift_in_cm⁻¹": 886}, "structure": {"origin_choice": 2, "cell": {"a": 5.708, "c": 12.392}, "sites": [["K", "4a", 0, 0.25, 0.125], ["I", "4b", 0, 0.25, 0.625], ["O", "16f", 0.1351, 0.0303, 0.705]], "relaxed_in": "r²SCAN+D4", "starting_structure": "a calculated one from the Materials Project"}, "notes_on_the_results": {"notes": ["Electronic permittivity ε∞, with the ions held: 2.65 in the plane of a and b and 2.76 along c, with a mean of 2.68. Well below the gap and above the vibrations, the mean gives a refractive index of 1.638, and the birefringence is 0.033, with the higher index for a field along c.", "Born charges in e, as means over directions: K +1.31, I +3.47 (principal values +3.26, +3.26 and +3.88), O −1.19 (principal values −1.68, −0.99 and −0.91).", "Static permittivity, with the ions free and the cell held: 5.90 in the plane of a and b and 5.36 along c, with a mean of 5.72. Of the 3.04 that the ions add to the mean, 1.09 comes from the vibration at 102 cm⁻¹ (kinetic energy 82% O and 17% K), 0.53 from that at 147 cm⁻¹ (65% K, 24% O and 10% I) and 0.41 from that at 302 cm⁻¹ (82% O and 18% I). The polar vibrations' mean frequency, weighted by what each adds and taken over inverse squares, is 139 cm⁻¹.", "Optical vibrations at Γ, without the longitudinal shift, run from 73 to 861 cm⁻¹, and number 33. The lowest one's kinetic energy is 66% I, 21% O and 13% K, and the highest one's 84% O and 16% I. With the field that a long polar wave brings, the highest frequency in any direction is 886 cm⁻¹."]}, "run_times": {"this_calculation": ["Our DFT code, r²SCAN+D4 finite-difference Γ-point phonons with their ground state (12 atoms, 4×4×4 k-mesh): 2.5 min on 16 vCPUs (AMD EPYC).", "Our DFT code, r²SCAN DFPT permittivity and Born charges with their ground state (12 atoms, 4×4×4 k-mesh, 4×4×4 k-mesh for the field's response in a reduced basis): 39 s on 16 vCPUs (AMD EPYC).", "Together these used 50 vCPU-minutes."]}}